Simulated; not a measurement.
{"material": "Pnma NiGe(001) on Fm-3m Al(100)", "family": "joints between two conductors", "design": {"substrate": "Al", "film": "NiGe", "fit": 1}, "method": "One abrupt interface between two stoichiometric slabs in vacuum, at 0 K, with the film strained to the substrate. Indices are on the axes of each space group's standard setting. Each crystal was relaxed beforehand in r²SCAN+rVV10 in VASP. The learned potential PET-MAD ranked its faces and endings, and with D3 chose the arrangement, and but for magnetic metals and some other magnets set the film's thinning and inner displacements and each slab's far face, which DFT holds as they are. r²SCAN+rVV10 in our DFT code (PAW, 480 eV, dipole correction) relaxed up to 6 Å on each side of the interface, and the same atoms of each slab alone, for up to three pairs of endings. The values are those of the pair with the highest work of separation less the cost of its two cuts, which is the potential's less what the bare slabs gain in DFT.", "check_against_measurements": {"summary": "The works were compared with published values for 30 pairs. The 6 pairs of solid elements, whose values rest on estimated surface energies, were 0.27 J/m² off (root mean square), but the 24 of a metal on a carbide, nitride or boride, mostly measured as liquid drops and then raised by 28% (the median by which the solid metals' calculated surface energies exceed their liquids' measured surface tensions), were 1.3 J/m² too high on average, and their differences hardly beat predicting none (1.15 against 1.26 J/m²). The work functions of 41 faces, nearly all of elements, were 0.31 eV off, and 0.11 eV too low on average. Works between other compounds, and the distance, are unchecked. About a fifth of the library was added after this comparison: most of its magnets, ordered alloys and semimetals, every crystal of over 24 atoms, and those with Pr, Nd or a noble gas.", "properties": {"work of separation": {"bar": "missed, with an error in a change of 1.18 J/m², against a bar of 0.45 and 1.44 for predicting no change", "least_change_taken_as_resolved": "1.45 J/m²"}, "contact potential": {"bar": "missed, with an error in a change of 0.41 eV, against a bar of 0.30 and 0.82 for predicting no change", "least_change_taken_as_resolved": "0.45 eV"}}}, "warnings": ["Nothing tests how far the two crystals would react in time, or whether this interface could be grown. Other faces, endings or oxygen contents can give very different values."], "substrate": {"formula": "Al", "space_group": "Fm-3m", "lattice_lengths_A": [3.978, 3.978, 3.978], "face": "(100)", "cells_in_the_ending": 1, "outer_planes_before_relaxing": "Al, Al at 2.0 Å", "bare_work_function_eV": 4.38}, "film": {"formula": "NiGe", "space_group": "Pnma", "lattice_lengths_A": [5.315, 3.426, 5.777], "face": "(001)", "cells_in_the_ending": 1, "outer_planes_before_relaxing": "Ge, Ni at 0.6 Å, Ni at 1.3 Å, Ge at 1.9 Å", "on_the_relaxed_bare_face": "each element's outermost atom lies at a depth of 0.0 Å for Ge and 0.7 Å for Ni", "note": "The lattice lengths are the unstrained crystal's, and the bare levels the strained film's.", "bare_work_function_eV": 4.58}, "fit": "3 cells of NiGe(001) on 7 of Al(100), with [1-10] along [01-3], in 55.4 Å² and 90 atoms; the film is strained by +3.9% and −2.4% in the plane and −0.7% along its normal", "values": {"work_of_separation_J_per_m2": 2.21, "shortest_distance_across_A": 2.42, "contact_potential_eV": 0.2}, "standard_errors": {}, "definitions": {"work_of_separation_J_per_m2": "The energy to part the interface into two relaxed slabs, with the film still strained.", "shortest_distance_across_A": "The shortest distance between an atom of the substrate and one of the film.", "contact_potential_eV": "The film's work function less the substrate's, on the bare faces that join."}, "search": ["the learned potential PET-MAD, with D3's dispersion, relaxed 32 placings, and has a work of separation of 2.42 J/m² for this one", "NiGe ends, before relaxing and in one cell of its face, in Ge, Ni at 0.6 Å, Ni at 1.3 Å, Ge at 1.9 Å"], "other_endings": [], "bonding": "shortest distance across 2.42 Å (Ni–Al, the film's atom first); contacts within 1.17 times their covalent radii and 0.7 Å of both atoms' shortest: Ni–Al 21.7 per nm² at 2.42–2.72 Å, Ge–Al 16.3 per nm² at 2.48–2.79 Å", "structure": {"cell_A": [[2.813, 5.625, 0.0], [-8.438, 2.813, 0.0], [0.0, 0.0, 35.84]], "symbols": "Al Al Al Al Al Al Al Al Al Al Al Al Al Al Al Al Al Al Al Al Al Al Al Al Al Al Al Al Al Al Al Al Al Al Al Al Al Al Al Al Al Al Ge Ni Ni Ge Ge Ni Ni Ge Ge Ni Ni Ge Ge Ni Ni Ge Ge Ni Ni Ge Ge Ni Ni Ge Ge Ni Ni Ge Ge Ni Ni Ge Ge Ni Ni Ge Ge Ni Ni Ge Ge Ni Ni Ge Ge Ni Ni Ge", "substrate_atoms": 42, "positions_from_the_learned_potential_A": [[-4.22, 4.22, 6.99], [-5.63, 2.81, 9.02], [-4.22, 4.22, 11.03], [-5.61, 2.8, 13.05], [-4.24, 4.24, 15.12], [-5.59, 2.74, 17.27], [-4.22, 7.03, 6.99], [-5.63, 5.62, 9.02], [-4.22, 7.03, 11.03], [-5.61, 5.64, 13.03], [-4.19, 6.99, 15.02], [-5.77, 5.52, 17.18], [-1.41, 4.22, 6.99], [-2.82, 2.81, 9.02], [-1.41, 4.22, 11.03], [-2.84, 2.84, 13.04], [-1.42, 4.23, 15.0], [-2.83, 2.82, 16.99], [-1.41, 7.03, 6.99], [-2.82, 5.62, 9.02], [-1.41, 7.03, 11.03], [-2.8, 5.62, 13.03], [-4.19, 1.42, 15.09], [-2.67, 5.68, 16.99], [-7.03, 4.22, 6.99], [2.81, 5.62, 9.02], [-7.03, 4.22, 11.03], [-5.63, 8.43, 13.04], [-6.95, 4.24, 14.96], [-8.4, 2.84, 16.68], [1.4, 4.22, 6.99], [-0.0, 2.81, 9.02], [1.41, 4.22, 11.03], [-0.0, 2.8, 13.03], [1.35, 4.19, 15.05], [-0.03, 2.79, 16.96], [-1.41, 1.4, 6.99], [-0.0, 5.62, 9.02], [-1.41, 1.41, 11.03], [0.0, 5.63, 13.04], [-1.44, 1.43, 14.99], [0.01, 5.47, 17.3], [-0.13, 4.82, 28.85], [-2.39, 5.43, 28.31], [-2.93, 1.16, 27.69], [-0.59, 0.6, 27.19], [-1.58, 5.91, 26.11], [0.78, 5.35, 25.55], [0.29, 1.12, 24.87], [-2.08, 1.68, 24.25], [-0.12, 4.82, 23.29], [-2.49, 5.36, 22.65], [-3.05, 1.15, 22.01], [-0.74, 0.56, 21.53], [-1.73, 5.86, 20.38], [0.54, 5.37, 19.92], [-7.41, 3.96, 18.56], [-1.45, 1.6, 18.82], [-4.82, 2.01, 28.85], [-7.08, 2.62, 28.31], [-4.81, 3.98, 27.69], [-2.46, 3.41, 27.19], [-6.26, 3.09, 26.11], [-3.9, 2.54, 25.55], [-1.58, 3.93, 24.87], [-3.95, 4.49, 24.25], [-4.83, 2.0, 23.31], [-7.2, 2.61, 22.64], [-4.78, 3.95, 22.02], [-2.45, 3.39, 21.38], [-6.18, 3.09, 20.42], [-3.73, 2.36, 19.74], [-1.44, 4.0, 18.85], [-3.9, 4.43, 18.79], [-6.7, 4.82, 28.85], [-0.51, 2.62, 28.31], [1.76, 3.98, 27.69], [-4.34, 6.23, 27.19], [0.3, 3.09, 26.11], [-5.78, 5.35, 25.55], [-3.46, 6.74, 24.87], [-5.83, 7.3, 24.25], [-6.66, 4.82, 23.32], [-0.58, 2.56, 22.62], [1.7, 3.92, 21.99], [-4.35, 6.24, 21.45], [0.33, 2.98, 20.3], [-5.76, 5.37, 19.84], [-3.53, 6.82, 19.1], [-5.89, 7.51, 18.95]], "relaxed_positions_A": [[-4.22, 4.22, 6.99], [-5.63, 2.81, 9.02], [-4.22, 4.22, 11.03], [-5.63, 2.81, 13.02], [-4.25, 4.26, 15.12], [-5.65, 2.72, 17.3], [-4.22, 7.03, 6.99], [-5.63, 5.62, 9.02], [-4.22, 7.03, 11.03], [-5.61, 5.64, 13.01], [-4.2, 7.01, 15.01], [-5.8, 5.5, 17.19], [-1.41, 4.22, 6.99], [-2.82, 2.81, 9.02], [-1.41, 4.22, 11.03], [-2.84, 2.84, 13.02], [-1.43, 4.24, 14.97], [-2.83, 2.83, 16.96], [-1.41, 7.03, 6.99], [-2.82, 5.62, 9.02], [-1.41, 7.03, 11.03], [-2.81, 5.63, 13.01], [-4.2, 1.43, 15.1], [-2.69, 5.67, 17.01], [-7.03, 4.22, 6.99], [2.81, 5.62, 9.02], [-7.03, 4.22, 11.03], [-5.63, 8.44, 13.0], [-6.96, 4.24, 14.95], [-8.42, 2.87, 16.69], [1.4, 4.22, 6.99], [-0.0, 2.81, 9.02], [1.41, 4.22, 11.03], [-0.01, 2.82, 12.99], [1.34, 4.21, 15.03], [-0.06, 2.79, 16.94], [-1.41, 1.4, 6.99], [-0.0, 5.62, 9.02], [-1.41, 1.41, 11.03], [-0.01, 5.62, 13.01], [-1.44, 1.44, 14.97], [0.02, 5.46, 17.32], [-0.12, 4.81, 28.91], [-2.38, 5.42, 28.37], [-2.92, 1.15, 27.75], [-0.58, 0.59, 27.25], [-1.56, 5.9, 26.17], [0.8, 5.34, 25.61], [0.3, 1.1, 24.93], [-2.07, 1.66, 24.31], [-0.1, 4.8, 23.35], [-2.48, 5.34, 22.7], [-3.02, 1.13, 22.07], [-0.7, 0.55, 21.53], [-1.71, 5.84, 20.45], [0.56, 5.39, 19.93], [-7.46, 4.0, 18.61], [-1.46, 1.63, 18.81], [-4.81, 1.99, 28.91], [-7.07, 2.61, 28.37], [-4.8, 3.97, 27.75], [-2.45, 3.4, 27.25], [-6.25, 3.08, 26.17], [-3.89, 2.53, 25.61], [-1.57, 3.92, 24.93], [-3.94, 4.48, 24.31], [-4.81, 1.99, 23.36], [-7.19, 2.59, 22.68], [-4.81, 3.94, 22.08], [-2.44, 3.37, 21.44], [-6.17, 3.05, 20.42], [-3.67, 2.3, 19.79], [-1.49, 4.06, 18.84], [-3.96, 4.36, 18.8], [-6.69, 4.81, 28.91], [-0.5, 2.61, 28.37], [1.77, 3.97, 27.75], [-4.33, 6.21, 27.25], [0.31, 3.08, 26.17], [-5.77, 5.34, 25.61], [-3.45, 6.73, 24.93], [-5.82, 7.29, 24.31], [-6.65, 4.81, 23.36], [-0.58, 2.54, 22.67], [1.71, 3.92, 22.04], [-4.33, 6.22, 21.48], [0.32, 3.01, 20.34], [-5.76, 5.35, 19.9], [-3.5, 6.73, 19.14], [-5.87, 7.47, 18.94]], "largest_force_eV_per_A": 0.027}, "run_times": ["structure search with the learned potential PET-MAD and D3 (90 atoms): 145 s on 16 vCPUs (AMD EPYC).", "r²SCAN+rVV10 relaxation of a slab in our DFT code, 3 runs (42 to 90 atoms): 55 to 135 s each on 16 vCPUs (AMD EPYC, Intel Xeon).", "r²SCAN+rVV10 single point of a slab in our DFT code, 3 runs (42 to 90 atoms): 16 to 142 s each on 16 vCPUs (AMD EPYC, Intel Xeon)."]}